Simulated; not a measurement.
{"formula": "MgGeO3", "space_group": "R-3", "property": "barrier to an ion's migration", "of": {"ion": "Mg", "charge": 2, "mechanism": "vacancy", "path": "the easiest"}, "method": {"name": "HSE06 in a supercell, on paths from nudged elastic bands in the learned potential PET-MAD", "program": "The DFT code, with UPET 0.3.1 and ASE 3.30 for the paths", "known_error": "In our tests on 21 barriers of charged defects in insulators, nearly all of them vacancies, HSE06 missed the measured one by 0.16 eV on average and was too low in 17, where r²SCAN missed by 0.13 eV."}, "notes": ["The barrier is the least energy, above the lowest form of one isolated vacancy, at which the hops that were found join into an endless path. The energy to make the vacancy, its binding to other defects, and zero-point motion are left out.", "The supercell has 80 atoms and repeats every 9.9 Å, with the crystal's lattice held. The vacancy is made by removing Mg²⁺, against a uniform background charge, so no polaron goes with it. The lattice is r²SCAN's, and HSE06's own could give another barrier. The potential has no notion of charge, so its own energies may be those of another charge.", "The potential's own figures and the size corrections come from structures that the learned potential PET-MAD relaxed and DFT didn't. The potential was trained on r²SCAN, and has no notion of charge.", "Each energy has its own size correction, for the strain between the defect and its periodic copies, which the potential finds in a cell of 320 atoms.", "HSE06 samples the supercell's whole zone with one special k-point.", "The search follows a limited number of forms and hops, and can miss a lower path.", "Fixed settings of the search for hops, unless a run says otherwise: BFGS relaxes the defect's forms to 0.015 eV/Å or for 150 steps, whichever comes first. Each hop is first relaxed halfway along, in up to 5 of the roomiest ways past the atoms in between. Only hops that may bear on a barrier, and a few more, get a band, by one of those ways. Another way gets one only if its middle lies below that band's top, so a lower way can be missed. A band starts with 5 to 9 images between its ends, and has springs of 1 eV/Å² and the improved tangent. FIRE moves it to 0.3 eV/Å or for 25 steps, and then, with its top image climbing and looser limits for the others, to 0.04 eV/Å or for 80 steps. A band that passes a resting place is split there. A top image that hasn't settled is then moved on its own, by BFGS. A hop is given up if its ends relax to other places, if over 0.12 eV/Å is left on its top image, or if an atom jumps over 2.2 Å between images. In a larger cell BFGS relaxes each form and saddle to 0.01 eV/Å or for 110 steps, with a saddle kept from moving along its unstable mode, or along its band if none is found. It counts as lost there if its fastest atom's distance to one of its 4 nearest neighbours changes by over 0.3 Å. Any band still running 120 minutes into the search is stopped, and so is any relaxation at 180 minutes.", "Fixed settings of the denser bands in PET-MAD: up to 12 hops that still have no saddle, and may decide the easiest path or the barrier that was asked for, get such bands from two starts, and keep the lower. Those have 7 to 35 images between their ends, whatever number the run has set, and springs of 5 eV/Å². FIRE moves them whole for up to 250 steps, and only then do their top images climb, by BFGS. They are given up 220 minutes into the search, and in this potential the search's other two limits on time are 180 minutes longer than usual.", "Fixed settings of DFT's correction of a hop: it takes up to 10 quasi-Newton steps, which start from the potential's force constants and move no atom over 0.2 Å. They end once the next is predicted to change the energy by under 0.02 eV, or 0.06 after the last that is allowed, and that change is added. A saddle whose first forces reach 0.15 eV/Å (rms) is also tested by a step off it, if any step is left. HSE06 takes its own such steps after the semilocal functional's, from that one's geometry and force constants wherever it has settled the cell.", "The remaining notes are on the crystal's structure and ground state.", "The measured crystal that matches it was made under high pressure, and may be only metastable at normal pressure.", "A real form can lie above another if it is made at high pressure or temperature. DFT can also misrank two forms, as r²SCAN puts rutile above anatase, and hcp Co above bcc.", "The gap in r²SCAN is typically 20 to 30% too narrow, by our tests."], "caution": "The crystal's structure or ground state is in some doubt; see the notes after the results.", "structure": {"cell": {"a": 4.943, "c": 13.749}, "sites": [["Mg", "6c", 0, 0, 0.1415], ["Ge", "6c", 0, 0, 0.3463], ["O", "18f", 0.0175, 0.3759, 0.9227]], "relaxed_in": "r²SCAN", "starting_structure": "a measured one from the Crystallography Open Database"}, "values": {"barrier_eV": 1.2, "hops_calculated_in_DFT": [{"between": "the plain vacancy and the plain vacancy", "length_Å": 2.94, "saddle_above_the_lowest_form_eV": 1.2}], "neighbours_of_the_moving_ion": {"at_the_limiting_saddle": "2 O at 1.79 Å", "nearest_other_atom_there": "O at 2.20 Å", "nearest_O_there_had_they_not_moved": "1.50 Å", "nearest_O_when_it_is_on_its_lattice_site": "6 at 2.02 to 2.18 Å"}, "size_correction_in_the_barrier_eV": -0.01, "by_the_learned_potential_alone": {"barrier_eV": 1.18, "energies_along_the_limiting_hop_without_size_correction_eV": [0.13, 0.41, 0.87, 1.19, 0.89, 0.41, 0.13], "limiting_hop_bows_by_Å": 0.2}}, "ground_state": {"method": "r²SCAN", "program": "dft", "energy_above_hull_meV_per_atom": 9, "magnetic_order": "none"}, "notes_on_the_results": {"notes": ["As the potential relaxes it, without DFT, the vacancy is split, with one Mg between two empty sites that lie 3.89 Å apart (that Mg has 6 O at 2.06 Å and 6 Ge at 2.89 Å). It is 0.27 eV higher on a single site.", "The path that was followed crosses the crystal in the ab plane. With other hops, which only the potential followed here and puts no higher than the limiting one, a path crosses the crystal in all three directions.", "For comparison, r²SCAN by the DFT code puts the limiting saddle 1.24 eV above the same form of the vacancy, with the same correction for the cell's size, where HSE06 has 1.20. r²SCAN's forces were already small for the vacancy, which it left as the potential had relaxed it.", "On the vacancy as the potential had relaxed it, HSE06 found forces of 0.13 eV/Å (rms), and took 1 step, which moved atoms by up to 0.02 Å. On the saddle as r²SCAN had relaxed it, HSE06 found forces of 0.12 eV/Å (rms), and took 1 step, which moved atoms by up to 0.02 Å.", "Of 4 candidate hops, the potential has a finished band for each. With no correction for the cell's size, it has the limiting hop's top at 1.19 eV. The lowest hop that this calculation left to the potential is one from the split vacancy to the plain vacancy, of 1.94 Å along c, with its top at 0.82 eV.", "HSE06's barrier was sought only for the easiest path. In the semilocal functional, the easiest path takes 1.24 eV, and joining hops into one network in all three directions takes 1.24 eV, by a calculation that rests partly on structures which only the potential relaxed.", "In the supercell the potential has 1.19 eV for the saddle that limits its own easiest path, and on the same structures, with no atom moved, a second potential, PET-OMat, has 1.23 eV.", "The remaining notes are on the crystal's structure and ground state.", "The crystal lies 9 meV per atom above another structure of this formula, a measured one (COD 9000963) in space group C2/c."]}, "run_times": {"this_property": ["HSE06 single point, 5 runs: from 6 s (10 atoms, 50 k-points) to 38 s (79 atoms, 1 k-point, charged cell) on 16 vCPUs (AMD EPYC), summing to 2.4 min.", "r²SCAN single point, 4 runs: from 3 s (10 atoms, 50 k-points) to 21 s (79 atoms, 1 k-point, charged cell) on 4 vCPUs (AMD EPYC), summing to 57 s.", "The learned potential PET-MAD, relaxations and nudged elastic bands for a vacancy's hops, then single points of the smaller cell in PET-OMat (79 atoms, at least 4 paths, minima and saddles relaxed again with 319 atoms): 7.7 min on 16 vCPUs (AMD EPYC).", "The learned potential PET-MAD, finite-difference Hessian to precondition DFT's steps, 2 runs (79 atoms): 1.8 to 1.9 min each on 4 vCPUs (AMD EPYC).", "Together these used 3.0 vCPU-hours."]}}